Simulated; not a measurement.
{"formula": "BaPb3O4", "space_group": "P-62c", "property": "spin–orbit splittings at the band edges", "method": {"name": "r²SCAN with spin–orbit coupling", "program": "dft", "known_error": "In our tests on 11 semiconductors with no atom heavier than tellurium, r²SCAN's split-off energies were typically 5% under the measured ones (in Carrier and Wei, arXiv:cond-mat/0403409), while its gaps are usually too narrow, and its spin splittings have had only one test against measurement (Sakano et al., arXiv:1205.3005)."}, "notes": ["The bands, and so the gap, were made self-consistent with spin–orbit coupling, with no atom moved.", "The remaining notes are on the crystal's structure and ground state.", "The gap in r²SCAN is typically 20 to 30% too narrow, by our tests."], "structure": {"cell": {"a": 7.892, "c": 6.233}, "sites": [["Ba", "2c", "1/3", "2/3", 0.25], ["Pb", "6h", 0.3458, 0.1653, 0.25], ["O", "2d", "2/3", "1/3", 0.25], ["O", "6g", 0.3959, 0, 0]], "relaxed_in": "r²SCAN", "starting_structure": "a calculated one from the Materials Project"}, "values": {"r²SCAN_gap_without_the_coupling_eV": 2.46, "r²SCAN_gap_with_the_coupling_eV": 2.39, "valence_top_at": "Γ", "conduction_bottom_at": "Γ", "valence_spin_splitting_meV": 0, "conduction_spin_splitting_meV": 0, "conduction_spin_splitting_coefficient_α_eV_Å": "under 0.05"}, "ground_state": {"method": "r²SCAN", "program": "dft", "energy_above_hull_meV_per_atom": 0, "magnetic_order": "none"}, "notes_on_the_results": {"notes": ["Without the coupling, neither edge is a threefold level that lies clear of the other bands, so no split-off energy is given.", "Spins at the valence edge: the band's two branches lie within 1 meV of each other. At Γ the level is fourfold, or nearly, so no one linear coefficient describes it.", "Spins at the conduction edge: the band's two branches lie within 1 meV of each other. Near Γ they have no splitting that is linear in k, or one with a coefficient under 0.05 eV Å."]}, "run_times": {"this_property": ["r²SCAN+SOC single point with band energies (16 atoms, 36 k-points, with a search for the band edges over many further k-points): 2.0 min on 16 vCPUs (Intel Xeon)."]}}